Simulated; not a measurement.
{"formula": "Pd0.254Cu0.746", "space_group": "Fm-3m", "property": "random alloy", "of": {"alloy": "Pd1-xCux", "x": 0.746}, "method": {"name": "r²SCAN on a special quasirandom cell of 63 atoms, at 0 K and without the entropy of mixing", "program": "The DFT code, and icet 4.0 for the arrangement", "known_error": "In our tests on eight alloys of two metals, the mixing energy missed the measured or fitted one by 17 meV per atom on average, and by 48 in Cu–Au."}, "notes": ["The cell's spins were started in the ferromagnetic order that was found for Pd. No other start was tried, so a lower state may exist, and a real alloy's spins may be disordered. The mixing energy is taken from each end member's own lowest state, which for Cu has no moments.", "The distances are means over each shared site's 12 nearest atoms.", "The formation energy is relative to fcc Cu and fcc Pd (ferromagnetic in r²SCAN, unlike the real metal; the moments lower it by about 10 meV per atom).", "Our list of phases has no other structure of this formula, so none was compared."], "values": {"mixing_energy_meV_per_atom": -65.2, "interaction_parameter_eV_per_shared_site": -0.344, "formation_energy_eV_per_atom": -0.065, "net_spin_moment_μB_per_atom": 0.0, "density_g_per_cm3": 9.95, "volume_Å3_per_atom": 12.43, "volume_above_vegards_law_percent": 1.2, "mean_nearest_neighbour_distances_Å": {"Pd–Pd": 2.68, "Pd–Cu": 2.61, "Cu–Cu": 2.58}}, "structure": {"cell": {"a": 3.677}, "sites": [[{"Pd": 0.254, "Cu": 0.746}, "4a", 0, 0, 0]], "relaxed_in": "r²SCAN", "starting_structure": "one between the relaxed Pd and Cu, both begun in the structure of Pd, which is a measured one from the Crystallography Open Database"}, "ground_state": {"method": "r²SCAN", "program": "dft", "energy_above_hull_meV_per_atom": 37}, "notes_on_the_results": {"notes": ["Among measured and predicted phases the hull is of PdCu3 (P4/mmm) and Pd3Cu4 (R-3), and lies 102 meV per atom below the end members in this structure, from which the mixing energy is taken.", "The mixing energy takes the end members on the cell's own k-points, and would be −64.9 meV per atom with them on their usual meshes. In our tests on small cells of metals, the k-points left errors of up to 4 meV per atom in the mixing energy.", "The cell ended with next to no moment.", "The structure is the supercell's average, in Pd's symmetry, and the atoms lie up to 0.13 Å from its sites. A learned potential took the relaxation's first steps, and DFT finished it."]}, "run_times": {"this_property": ["r²SCAN single point, 14 runs: from 1 s (1 atom, 15×15×15 k-mesh, light settings) to 3.0 min (1 atom, 9,450 k-points, spin-polarised) on 4 vCPUs, summing to 4.8 min.", "r²SCAN single point (63 atoms, 150 k-points): 71 min on 16 vCPUs (AMD EPYC).", "r²SCAN relaxation, 5 runs (1 atom): from 3 s (20×20×20 k-mesh, 4 steps) to 19 s (24×24×24 k-mesh, spin-polarised, 4 steps) on 4 vCPUs, summing to 49 s.", "r²SCAN relaxation, 2 runs (63 atoms, 4×4×4 k-mesh, spin-polarised, 5 steps): 5.3 to 6.2 h each on 16 vCPUs (AMD EPYC).", "r²SCAN single point with band energies, 2 runs (1 atom): 2 s (16×16×16 k-mesh, bands at 515 k-points) and 10 s (24×24×24 k-mesh, bands at 413 k-points, spin-polarised) on 4 vCPUs.", "The learned potential PET-MAD, first guess at the structure, which DFT may not use (1 atom): 14 s on 4 vCPUs (Intel Xeon).", "The learned potential PET-OMat, relaxations of the shaken end members, with the choice of their supercell (63 atoms): 34 s on 4 vCPUs (Intel Xeon).", "icet and the learned potential PET-OMat, search for a special quasirandom structure, and its relaxation to start DFT from (63 atoms): 31 s on 4 vCPUs (Intel Xeon).", "Together these used 204 vCPU-hours.", "Its runs, timed or not, include those on its pure end members."]}}